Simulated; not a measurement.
{"formula": "CuAlTe2", "space_group": "I-42d", "property": "the gap, split-off energies, and Rashba and valley splittings of an insulator", "method": {"name": "a study of the band edges with spin–orbit coupling, starting from the crystal as relaxed in r²SCAN+rVV10", "program": "dft", "settings": {"functional": "r2SCAN"}, "run_in": "r²SCAN with spin–orbit coupling", "as_run": ["The DFT code calculated the crystal again in r²SCAN with spin–orbit coupling, self-consistently and with no atom moved."], "in_general": "The DFT code finds the band edges self-consistently with spin–orbit coupling, on the ground state's structure. A Rashba or other linear coefficient is half the slope at which the spins' branches part, from where time reversal joins them. In r²SCAN, split-off energies lie typically 5% under the measurements in Carrier and Wei (arXiv:cond-mat/0403409). One giant Rashba splitting matches Sakano's photoemission (arXiv:1205.3005). The gaps are too narrow. The DFT code gives the levels and spins. Our own scripts take their differences and slopes, and take the crystal field out of a split-off energy by Hopfield's model."}, "notes": ["The DFT code calculated the crystal again in r²SCAN with spin–orbit coupling, self-consistently and with no atom moved."], "values": {"band_gap_with_spin–orbit_coupling_in_r²SCAN_in_eV": 1.57, "split-off_energy_of_the_valence_edge_in_r²SCAN_in_eV": 0.486, "spin_splitting_at_the_valence_edge_in_r²SCAN_in_meV": 0, "linear_coefficient_of_the_valence_edge's_spin_splitting_in_r²SCAN_in_eV_Å": 0.12, "share_of_Rashba's_pattern_in_the_valence_edge's_spins_in_r²SCAN_in_%": 0, "share_of_the_valence_edge's_spins_on_one_axis_in_r²SCAN_in_%": 50, "overall_share_of_the_valence_edge's_spins_on_one_axis_in_r²SCAN_in_%": 50, "split-off_energy_of_the_conduction_edge_in_r²SCAN_in_eV": null, "spin_splitting_at_the_conduction_edge_in_r²SCAN_in_meV": 0, "linear_coefficient_of_the_conduction_edge's_spin_splitting_in_r²SCAN_in_eV_Å": 0.03, "share_of_Rashba's_pattern_in_the_conduction_edge's_spins_in_r²SCAN_in_%": 0, "share_of_the_conduction_edge's_spins_on_one_axis_in_r²SCAN_in_%": null, "overall_share_of_the_conduction_edge's_spins_on_one_axis_in_r²SCAN_in_%": null, "valley_splitting_of_the_valence_edge_in_r²SCAN_in_meV": 0}, "structure": {"cell": {"a": 6.014, "c": 11.955}, "sites": [["Cu", "4a", 0, 0, 0], ["Al", "4b", 0, 0, 0.5], ["Te", "8d", 0.2408, 0.25, 0.125]], "relaxed_in": "r²SCAN+rVV10", "starting_structure": "a calculated one from the Materials Project"}, "notes_on_the_results": {"notes": ["Band gap with the coupling: 1.57 eV, direct, at Γ, against 1.72 eV without it.", "Without the coupling, the valence edge at Γ has three levels within 72 meV. With it, the second pair of levels there lies 48 meV lower than the first, and the third 514 meV lower. That fits one threefold level which the crystal field has split, with a split-off energy of 486 meV, though the levels' orbitals weren't examined.", "Without the coupling, the conduction edge isn't a threefold level that lies clear of the other bands, so it gets no split-off energy.", "Spins at the valence edge: the band's two branches lie within 1 meV of each other. Near Γ they part by 2αk, with a linear coefficient α of 0.12 eV Å across [0 0 1] and next to nothing along it. The spins turn the opposite way to k as k goes round the point, in Dresselhaus's pattern. Their component along any one axis makes up at most 50% of their squared length, with each direction of k weighted by its splitting squared. By the same measure, Rashba's pattern makes up 0%.", "Spins at the conduction edge: the band's two branches lie within 1 meV of each other. Near Γ they have no splitting that is linear in k, or one with a coefficient under 0.05 eV Å."]}, "run_times": {"this_calculation": ["r²SCAN single point, 2 runs (8 atoms): 8 s (75 k-points) and 12 s (200 k-points) on 4 vCPUs (AMD EPYC).", "r²SCAN single point with band energies, 2 runs (8 atoms, 75 k-points): 7 s (bands at 27 k-points) and 10 s (bands at 49 k-points) on 4 vCPUs (AMD EPYC).", "r²SCAN+SOC single point with band energies (8 atoms, 75 k-points, with a search for the band edges over many further k-points): 18 s on 16 vCPUs (AMD EPYC).", "Together these used 7.3 vCPU-minutes."]}}